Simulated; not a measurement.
{"formula": "CsGd2CuTeS3", "space_group": "Cmcm", "property": "refractive index and optical absorption", "method": {"name": "r²SCAN+rVV10 by independent particles, moved to HSE06's gap, without excitons, local fields, phonons or spin–orbit coupling", "program": "dft", "known_error": "We have no test on magnets, and in our tests on 54 other crystals with direct gaps over 1.2 eV, it missed the refractive index measured below the gap by 3% on average."}, "notes": ["In a magnet one shift for all transitions is crude, and those within an ion's own shell, which colour many such crystals, are missing. If p, d or f levels of Te form a band edge, spin–orbit coupling mixes them, which can brighten a weak or forbidden transition, though not one that parity forbids, and can shrink the spread between polarisations. r²SCAN+rVV10 misplaces the f levels of Gd, so the transitions from or to them are unreliable.", "The onsets share the error of HSE06's gap. In our tests on 80 compounds of Cu or Ag, HSE06 missed the measured gap by 0.35 eV on average, and was usually too narrow.", "Coordinates of k are in the reciprocal axes of the conventional cell.", "The remaining notes are on the crystal's structure and ground state.", "The gap in r²SCAN+rVV10 is typically 20 to 30% too narrow, by our tests.", "r²SCAN+rVV10 can choose the wrong magnetic order, or give one to a crystal that really has none."], "structure": {"cell": {"a": 4.146, "b": 14.651, "c": 14.036}, "sites": [["Cs", "4c", 0, 0.0972, 0.25], ["Gd", "8f", 0, 0.352, 0.0664], ["Cu", "4c", 0, 0.8249, 0.25], ["Te", "4a", 0, 0, 0], ["S", "4c", 0, 0.4064, 0.25], ["S", "8f", 0, 0.2616, 0.6094]], "relaxed_in": "r²SCAN+rVV10", "starting_structure": "a calculated one from the Open Quantum Materials Database"}, "values": {"refractive_index_at_long_wavelengths": 2.48, "electronic_permittivity": 6.14, "refractive_index_at_589_nm": 2.68, "refractive_index_at_589_nm_by_polarisation": {"along a": 2.77, "along b": 2.57, "along c": 2.68}, "birefringence_at_long_wavelengths": 0.127, "birefringence_at_589_nm": 0.2, "abbe_number": null, "onset_of_direct_absorption_at_1_per_μm_eV": 2.75, "onset_above_band_gap_eV": 0.63, "onset_of_direct_absorption_at_10_per_μm_eV": 3.13, "direct_absorption_at_589_nm_per_μm": 0, "efficiency_of_an_ideal_solar_cell_0.5_μm_thick_by_direct_absorption_percent": 7.3}, "ground_state": {"method": "r²SCAN+rVV10", "program": "dft", "energy_above_hull_meV_per_atom": 0, "magnetic_order": "antiferromagnetic"}, "notes_on_the_results": {"notes": ["Every transition is moved up by 0.80 eV, which makes the least direct gap 2.32 eV, as in HSE06. The band gap in HSE06 is 2.12 eV, and without phonons nothing is absorbed between the two.", "The transition across r²SCAN+rVV10's least direct gap, at the zone-boundary point k = (0, 1, 0), is forbidden or nearly so: its Kane energy 2|p|²/m is under 0.01 eV. The first transition at that point whose mean Kane energy is 1 eV or more lies 0.76 eV higher.", "Direct absorption that is under 1 per μm, but can still matter in a thick piece, begins at the least direct gap of 2.32 eV.", "Some polarisation reaches 1 per μm at 2.59 eV, and at 2.87 eV all of them do, a spread of 0.28 eV. By axis, it is first reached at 2.59 eV along a, 2.87 eV along b and 2.87 eV along c. In between, the strongest absorption falls back to 1.8 per μm, at 2.85 eV.", "Up to 9 eV, the mean ε₂, smoothed by 0.1 eV, has peaks of 7.0 at 4.3 eV, 6.5 at 6.7 eV and 6.6 at 7.7 eV.", "The mean index rises by 0.2089 from 656 to 486 nm, for an Abbe number of 8.0, which doesn't count, since the crystal absorbs at or near those wavelengths.", "Sunlight (AM1.5G) offers 12.1 mA/cm² above the band gap of 2.12 eV, of which a film 500 nm thick on a mirror, with no reflection at its front, absorbs 4.4 by direct transitions. With only the radiative loss of a perfect absorber with that gap, a film's efficiency would be 7.3%."]}, "run_times": {"this_property": ["HSE06 single point with band energies (16 atoms, 20 k-points, bands at 4 k-points, spin-polarised): 2.6 min on 16 vCPUs (Intel Xeon).", "r²SCAN+rVV10 single point with independent-particle optics (16 atoms, 96 k-points, 223 bands, k·p interpolation between the k-points, spin-polarised): 2.4 min on 16 vCPUs (Intel Xeon).", "r²SCAN+rVV10 single point with independent-particle optics (16 atoms, 96 k-points, 1 k-point for the optics, 77 empty bands, spin-polarised): 68 s on 16 vCPUs (AMD EPYC).", "Together these used 98 vCPU-minutes."]}}